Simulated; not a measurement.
{"formula": "Zn3In2S6", "space_group": "P3m1", "property": "surface energy and band edges", "of": {"face": "(1 1 -2 1)", "terminations": ["S, with In at 0.14 Å, S at 0.29 Å and Zn at 0.53 Å beneath it as cut", "ZnS, with ZnS at 0.32 Å, S at 0.64 Å, In at 0.74 Å and S at 1.01 Å beneath it as cut"]}, "method": {"name": "r²SCAN+rVV10 on a slab", "program": "dft"}, "notes": ["The cut breaks 5.7 Zn–S (2.31 to 2.43 Å) and 4.9 In–S (2.45 to 2.67 Å) bonds per nm², for the two new faces together.", "The slab's two sides differ, so its energy and stress are their means, and any pair of numbers is in the order of the terminations.", "The slab is bare and stoichiometric. A learned potential (PET-OMat) chose its cut and starting positions, from which r²SCAN+rVV10 relaxed it, with its middle held."], "caution": "Some of these results are doubtful; see the notes after them.", "values": {"mean_surface_energy_J_per_m2": null, "ionisation_energy_eV": null, "electron_affinity_eV": null}, "structure": {"cell": {"a": 3.859, "c": 18.157}, "sites": [["Zn", "1a", 0, 0, 0], ["Zn", "1a", 0, 0, 0.4221], ["Zn", "1b", "1/3", "2/3", 0.5892], ["In", "1b", "1/3", "2/3", 0.1845], ["In", "1c", "2/3", "1/3", 0.7957], ["S", "1a", 0, 0, 0.2401], ["S", "1a", 0, 0, 0.556], ["S", "1a", 0, 0, 0.8764], ["S", "1b", "1/3", "2/3", 0.0461], ["S", "1b", "1/3", "2/3", 0.3847], ["S", "1b", "1/3", "2/3", 0.7232]], "relaxed_in": "r²SCAN+rVV10", "starting_structure": "a calculated one from the Materials Project", "slab": {"atoms": 99, "thickness_A": 17.3, "surface_cell": {"a": 6.68, "b": 18.56, "gamma": 79.6}}}, "ground_state": {"method": "r²SCAN+rVV10", "program": "dft", "energy_above_hull_meV_per_atom": 78, "magnetic_order": "none"}, "notes_on_the_results": {"notes": ["More than 3.5 Å below the face, neighbouring atoms move 0.5 Å against each other as the slab relaxes, so it may no longer be a piece of this crystal. So its figures are unreliable, and none is given as a value.", "The remaining notes are on the crystal's structure and ground state.", "In r²SCAN+rVV10, a gap as narrow as this crystal's is often half the real one, or less."], "on_the_method": {"known_error": "None applies, since it gives no value."}}, "run_times": {"this_property": ["The learned potential PET-OMat, first guess at the structure, which DFT may not use (11 atoms): 9 s on 4 vCPUs (AMD EPYC).", "The learned potential PET-OMat, screening and relaxations of candidate slabs, 6 runs (at most 128 atoms): from 60 s (1 face) to 4.2 min (14 faces) on 16 vCPUs, summing to 13 min.", "r²SCAN+rVV10 single point, 36 runs: from 9 s (22 atoms, 64 k-points, cell with vacuum) to 14 min (132 atoms, 21 k-points, cell with vacuum) on 16 vCPUs (AMD EPYC), summing to 91 min.", "r²SCAN+rVV10 single point, 4 runs (11 atoms): from 9 s (128 k-points) to 41 s (176 k-points) on 4 vCPUs (AMD EPYC), summing to 1.9 min.", "r²SCAN+rVV10 relaxation in a fixed cell, 7 runs (cell with vacuum): from 59 s (66 atoms, 8 k-points, 5 steps) to 5.0 min (99 atoms, 8 k-points, 18 steps) on 16 vCPUs (AMD EPYC), summing to 20 min.", "r²SCAN+rVV10 single point with band energies, 3 runs (99 atoms, bands at 11 k-points, cell with vacuum): from 2.5 min (10 k-points) to 6.0 min (27 k-points) on 16 vCPUs (AMD EPYC), summing to 12 min.", "r²SCAN+rVV10 single point with band energies, 2 runs (11 atoms, bands at 1 k-point): 10 s (98 k-points) and 10 s (144 k-points) on 4 vCPUs (AMD EPYC).", "HSE06 single point with band energies (11 atoms, 98 k-points, bands at 1 k-point): 70 s on 16 vCPUs (Intel Xeon).", "HSE06 single point (66 atoms, 6 k-points, cell with vacuum): 9.0 min on 16 vCPUs (AMD EPYC).", "Together these used 39 vCPU-hours.", "These runs were for 10 cuts of its faces together."]}}